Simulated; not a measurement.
{"formula": "Mg6IrBi2", "space_group": "Immm", "property": "Mössbauer parameters", "of": {"nucleus": "193Ir"}, "method": {"name": "r²SCAN+rVV10", "program": "dft", "known_error": "These runs use's own PAW data, which differ from the ground state's."}, "notes": ["Spin–orbit coupling is left out, which can move the gradients at and beside Ir and Bi. In our tests it moved some heavy elements' by next to nothing, and Bi's in Bi₂Se₃ by over half."], "caution": "The crystal's structure or ground state is in some doubt; see the notes after the results.", "structure": {"cell": {"a": 4.599, "b": 6.968, "c": 14.02}, "sites": [["Mg", "4g", 0, 0.2047, 0], ["Mg", "8l", 0, 0.2671, 0.3558], ["Ir", "2b", 0, 0.5, 0.5], ["Bi", "4j", 0.5, 0, 0.3253]], "relaxed_in": "r²SCAN+rVV10", "starting_structure": "a calculated one from the Alexandria database"}, "values": {"sites": {"Ir": {"isomer_shift_mm_per_s": 0.92, "quadrupole_splitting_mm_per_s": -3.55, "Vzz_1e21_V_per_m2": -22.5, "asymmetry": 0.37, "Vzz_axis": "along b"}}}, "ground_state": {"method": "r²SCAN+rVV10", "program": "dft", "energy_above_hull_meV_per_atom": 60, "magnetic_order": "none"}, "notes_on_the_results": {"notes": ["The parameters are for atoms at rest. Velocities are for the γ ray of 73 keV. The splitting has the sign of eQVzz, for the ground level's tabulated quadrupole moment Q of +751 mb (Stone, IAEA, INDC(NDS)-0833, 2021).", "By Löwdin's projections in the DFT code, Ir's d orbitals hold 8.98 electrons, and dxy + dx²−y² − (dxz + dyz)/2 − dz² is +0.03, with z along the axis of Vzz. These counts move charge from anions to cations, so they compare only between sites with like neighbours, and to about 0.03 electron. A positive imbalance makes Vzz more positive, but uneven p orbitals, which aren't counted, often outweigh it.", "The isomer shift is against Ir metal, from the density at the nucleus by a straight line that is fitted to the measured shifts of 7 sites. So few sites make the known error itself unsure, and five of them are complex ions, which we calculated in salts of our own choice.", "The remaining notes are on the crystal's structure and ground state.", "Another structure of this formula, one from Alexandria in space group P-62m, lies 27 meV per atom below the crystal."]}, "run_times": {"this_property": ["r²SCAN+rVV10 single point with electric field gradients (9 atoms, 1,728 k-points): 5.2 min on 4 vCPUs (Intel Xeon).", "r²SCAN+rVV10 single point with electric field gradients on a coarser k-mesh as a check (9 atoms, 960 k-points): 1.9 min on 4 vCPUs (Intel Xeon).", "r²SCAN+rVV10 single point (9 atoms, 432 k-points): 19 s on 16 vCPUs (Intel Xeon).", "Together these used 33 vCPU-minutes."]}}